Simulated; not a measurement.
{"step": "the O vacancy + H₂ → 2 H on its cations", "site": "a vacancy of O", "place": "0.5 Å into the amorphous Al₂O₃ from interface 1, ZnO(11-20) under amorphous Al₂O₃", "stack": "amorphous Al₂O₃ on ZnO(11-20)", "series": ["the reactions of one O vacancy (at O188, a vacancy of O) in a stack of amorphous Al₂O₃ on ZnO(11-20), by the reagent", "the step the O vacancy + H₂ → 2 H on its cations, at the O vacancy of amorphous Al₂O₃ in a stack of amorphous Al₂O₃ on ZnO(11-20), by its depth at interface 1, ZnO(11-20) under amorphous Al₂O₃"], "model": "The clean cell has 253 atoms and is 11.2 × 10.4 Å in the plane. It repeats 13 Å of ZnO and 12 Å of amorphous Al₂O₃, with no vacuum. The periodic stack has 13 Å of ZnO(11-20), at its own lattice, and 12 Å of amorphous Al₂O₃, with two abrupt interfaces and no hydrogen. The glass was melted and quenched between the crystal's faces, with springs to keep the crystal whole, on the learned potential NEP89, and then annealed on the learned potential PET-MAD, while a restraint kept the layers from polarising along the normal. This one was chosen from 8 that r²SCAN relaxed, by their energies, gaps, built-in fields and odd coordinations. r²SCAN aged it by keeping whichever of 210 local disturbances lowered it without ordering the glass further, and relaxed its atoms and its period. One that lowered it by 0.3 eV, at rough settings, wasn't kept. It is one model of many possible local structures. The disorder of so small a cell leaves a built-in field of about 0.7 V/nm in the film, in HSE06, which shifts its levels with depth.", "method": "Plane-wave PAW DFT in our DFT code, with waves that fade out about a cutoff of 510 eV and end at 561, the one k-point (¼, ¼, ¼) and 0.01 eV of Gaussian smearing. A model of springs sketched routes for this step, with its possible partners and the sides from which they meet. A learned potential followed those, and proposed 2 routes. The meta-GGA r²SCAN took a single point at each one's top, and relaxed the ends of each, with all atoms free in a fixed lattice. It ran a climbing-image nudged elastic band of five inner images on 1 of them. The values in the screened hybrid HSE06, the double range-separated hybrid HISS, r²SCAN+rVV10 and the GGA RPBE are single points on r²SCAN's structures. The periodic images of each stage's fitted dipole are removed by this study's own model of layered dielectrics. Every functional's start, top and end were solved with a search for lower electronic states. This is one step at one site of one model, and another mechanism can be lower. The energies have no vibrations, tunnelling or temperature.", "known_errors": "Against 10 measured activation energies of H₂'s reaction with dangling bonds and of the H's loss, with zero-point terms, HSE06 was 0.35 eV off on average (16% of their size). That missed our marks, but beat predicting no change between like cases. The others' mean misses were: HISS 0.36 eV (17%), r²SCAN 0.39 eV (18%). At the Si and Ge of a channel, its barriers counted from H₂ in the gas were on average 0.33 eV too low (21%), and its energies to free an H atom 0.48 eV too high (18%). Some of the measured barriers count from H₂ dissolved in the oxide, which could move that first error by 0.1 eV (6%) either way. Those are all in Si, SiGe, SiC or SiO₂, and no other material's, passivant's or step's energy was checked. In 162 cases drawn at random, a wider search from another seed found a top over 0.1 eV lower in r²SCAN for 11, by up to 1.05 eV (65% of its barrier). In 124 cases, VASP's r²SCAN barrier on the same structures differed by 0.01 eV on average (0.9%). A site alone was relaxed once from the clean stack's structure, with no search for lower forms. ", "notes": ["The hybrids' values are single points on r²SCAN's path.", "In r²SCAN another route's end, with the products placed otherwise, lies 0.41 eV under this one's, so the barrier from there is that much higher.", "In HSE06, HISS, r²SCAN, r²SCAN+rVV10 and RPBE the start has two electrons in the stack's own bands, or on atoms further from the site. Its energy then may depend on this thin cell, so no barrier or reaction energy uses it.", "In HSE06, HISS, r²SCAN, r²SCAN+rVV10 and RPBE the top has an electron in the stack's own bands, or on atoms further from the site. Its energy then may depend on this thin cell, so no barrier or reaction energy uses it."], "conventions": "The reaction energy is the end's less the start's. Each is this route's own local minimum, with the reactants or the products side by side, and their lowest form can lie well under it. Atoms keep their numbers in the clean stack, but for added ones and the site's own H, which follow those, and z runs across the layers. Each near atom is given in one periodic image, so a bond may cross the cell's edge. An IAO charge is an atom's charge in our DFT code's intrinsic atomic orbitals.", "bonds_in_r²SCAN": {"broken": ["H254–H255"], "formed": ["Zn58–H255", "Al135–H254", "Al135–H255", "Al178–H254"]}, "eV over the neutral site alone and H₂ in the gas": {"end": {"HSE06": 0.0, "HISS": -0.13, "r²SCAN": -0.17, "r²SCAN+rVV10": -0.29, "RPBE": 0.29}}, "paths": {"r²SCAN": {"distance_along_it_angstrom": [0.0, 0.57, 1.28, 1.69, 2.29, 3.02, 3.78], "uncorrected_energy_eV": [0.0, 0.03, 0.07, 0.14, 0.73, -0.03, -0.18], "lengths_angstrom": {"Zn58–H255": [2.57, 2.61, 2.46, 2.35, 1.79, 1.55, 1.61], "Al133–H254": [3.06, 2.85, 2.72, 2.8, 2.97, 3.1, 3.33], "Al135–H254": [2.16, 2.03, 2.14, 2.03, 1.69, 1.59, 1.66], "Al135–H255": [2.3, 2.18, 2.12, 2.08, 2.09, 2.12, 1.93], "Al178–H254": [3.62, 3.32, 2.93, 2.82, 2.74, 2.34, 1.93], "H254–H255": [0.75, 0.75, 0.75, 0.75, 1.03, 1.86, 2.19]}}}, "hydrogen's_vibrations_in_r²SCAN": {"moving_atoms_with_all_others_held": ["H254", "H255"], "harmonic_modes_per_cm": {"start": [323, 497, 558, 616, 786, 4158], "top": ["448i", 640, 850, 923, 963, 1552], "end": [746, 801, 904, 1002, 1608, 1765]}, "zero_point_energy_to_add_eV": {"barrier": {"H": -0.125, "D": -0.088}, "reverse_barrier": {"H": -0.118, "D": -0.083}, "reaction_energy": {"H": -0.007, "D": -0.005}}}, "electrons_in_HSE06": {"gap of ZnO, eV": 2.52, "start": {"iao_charges": {"H254": 0.01, "H255": 0.04, "Al133": 1.25, "Al135": 1.25, "Zn58": 1.41}}, "top": {"iao_charges": {"H254": -0.12, "H255": -0.17, "Al133": 1.25, "Al135": 1.11, "Zn58": 1.29}, "hirshfeld_spins": {"Zn58": 0.17, "H254": 0.14, "H255": 0.12, "Al135": 0.1}}, "end": {"iao_charges": {"H254": -0.28, "H255": -0.44, "Al133": 1.26, "Al135": 1.02, "Zn58": 1.42}, "localised orbitals over the valence edge of ZnO": [{"eV": -0.11, "spin": "both", "filling": 1.0, "largest_shares": {"H255": 0.1, "O222": 0.09, "O105": 0.06, "H254": 0.06}}, {"eV": 0.88, "spin": "both", "filling": 1.0, "largest_shares": {"H254": 0.35, "H255": 0.16, "O198": 0.09}}]}}, "ends_in_r²SCAN": {"start": [{"atom": "H254", "bonds_angstrom": {"H255": 0.755}}, {"atom": "H255", "bonds_angstrom": {"H254": 0.755}}, {"atom": "Al133", "bonds_angstrom": {"O194": 1.753, "O214": 1.793, "O203": 1.801, "O206": 1.896}, "bond_angles_degrees": [91.3, 100.7, 105.4, 113.9, 118.2, 126.0]}, {"atom": "Al135", "bonds_angstrom": {"O195": 1.769, "O227": 1.812, "O114": 1.837, "O184": 1.864}, "bond_angles_degrees": [88.3, 92.6, 95.3, 99.3, 139.0, 157.6]}, {"atom": "Zn58", "bonds_angstrom": {"O105": 1.883, "O196": 1.914, "O229": 1.94}, "bond_angles_degrees": [112.6, 119.1, 126.2]}], "end": [{"atom": "H254", "bonds_angstrom": {"Al135": 1.661, "Al178": 1.931}, "bond_angles_degrees": [161.4]}, {"atom": "H255", "bonds_angstrom": {"Zn58": 1.61, "Al135": 1.93}, "bond_angles_degrees": [139.6]}, {"atom": "Al133", "bonds_angstrom": {"O194": 1.747, "O214": 1.76, "O203": 1.817, "O206": 1.91}, "bond_angles_degrees": [91.0, 99.8, 101.9, 118.7, 120.1, 123.3]}, {"atom": "Al135", "bonds_angstrom": {"H254": 1.661, "O195": 1.837, "O114": 1.862, "H255": 1.93, "O227": 1.968, "O184": 2.019}}, {"atom": "Zn58", "bonds_angstrom": {"H255": 1.61, "O196": 1.987, "O105": 2.004, "O229": 2.08}, "bond_angles_degrees": [89.5, 98.0, 107.0, 114.0, 114.6, 133.9]}]}, "near_atoms_in_r²SCAN_angstrom": {"start": {"H255": [-0.2, 0.13, 0.41], "H254": [-0.41, -0.28, -0.19], "Zn58": [1.34, 1.24, -1.32], "Al135": [0.41, -2.07, 0.71], "O222": [0.46, 1.57, 1.6], "O184": [1.86, -1.09, 1.34], "O227": [1.14, -2.26, -0.94], "Al136": [1.74, 0.47, 2.13], "O105": [0.14, 0.44, -2.54], "O114": [-1.32, -2.39, 0.17], "O203": [-2.8, 0.59, -0.64], "Zn54": [0.16, -1.56, -2.59], "Zn62": [-2.59, -1.41, -0.97], "Al133": [-2.54, 1.69, 0.77], "O194": [-1.42, 2.84, 0.08], "O229": [3.06, 0.53, -0.79], "O214": [-2.07, 0.83, 2.27], "O196": [1.13, 3.09, -0.89], "Al178": [-0.52, 1.19, 3.12], "Al152": [0.18, 3.28, 0.77], "O198": [0.83, 0.07, 3.58], "O195": [0.08, -3.04, 2.15], "O243": [-2.54, -1.74, 3.17], "Al134": [-1.62, -4.11, 0.35], "O218": [2.34, -3.74, 1.31], "Zn61": [-2.53, 3.8, -1.26], "Zn50": [3.92, 1.15, -2.7], "Zn60": [-4.63, 1.13, -1.16], "O206": [-3.7, 3.08, 1.33], "Al151": [-2.57, 4.11, 2.31]}, "top, those over 0.1 Å from the start": {"H255": [0.0, 0.0, 0.0], "H254": [-0.4, -0.39, 0.86], "Zn58": [1.03, 1.04, -1.04], "Al135": [0.29, -1.94, 0.72], "O222": [0.47, 1.65, 1.69], "O184": [1.97, -1.11, 1.32], "O105": [0.13, 0.48, -2.71], "O114": [-1.39, -2.46, 0.12], "Zn50": [3.83, 1.14, -2.64]}, "end, those over 0.1 Å from the start": {"H255": [0.02, -0.09, -0.21], "H254": [-0.4, -0.61, 1.88], "Zn58": [0.96, 0.99, -0.95], "Al135": [0.18, -1.73, 0.8], "O222": [0.48, 1.65, 1.67], "O184": [2.03, -1.1, 1.31], "O227": [1.05, -2.25, -0.89], "O105": [0.1, 0.51, -2.7], "O114": [-1.43, -2.38, 0.15], "O203": [-2.84, 0.63, -0.73], "Zn54": [0.14, -1.48, -2.49], "O214": [-2.18, 0.89, 2.26], "O196": [1.09, 2.97, -0.9], "Al178": [-0.52, 0.93, 3.03], "O198": [1.0, 0.1, 3.63], "Zn50": [3.78, 1.15, -2.62]}}, "run_times": ["r²SCAN relaxation in our DFT code (253 atoms): 73 s on 16 vCPUs (AMD EPYC).", "r²SCAN single point with a search for lower states in our DFT code, 6 runs (252 to 254 atoms): 106 to 1,020 s each on 16 vCPUs (AMD EPYC, Intel Xeon).", "sketches of the reaction's routes from a model of springs: 4 s on 2 vCPUs (AMD EPYC).", "searches for saddles and their ends with a learned potential, and not DFT (254 atoms): 42 s on one shared H100.", "r²SCAN single point in our DFT code, 2 runs (254 atoms): 44 to 54 s each on 16 vCPUs (AMD EPYC, Intel Xeon).", "r²SCAN relaxation of a reaction's end in our DFT code, 5 runs (252 to 254 atoms): 67 to 344 s each on 16 vCPUs (AMD EPYC, Intel Xeon).", "r²SCAN elastic band in our DFT code (254 atoms): 862 s on 16 vCPUs (AMD EPYC).", "HSE06 single point with a search for lower states in our DFT code, 2 runs (253 to 254 atoms): 39 to 53 s each on one H100.", "HSE06 single point with a search for lower states in our DFT code, 4 runs (252 to 254 atoms): 806 to 3,337 s each on 32 vCPUs (Intel Xeon).", "HISS single point with a search for lower states in our DFT code, 5 runs (252 to 254 atoms): 515 to 2,731 s each on 32 vCPUs (AMD EPYC, Intel Xeon).", "HISS single point with a search for lower states in our DFT code (253 atoms): 50 s on one H100.", "RPBE single point with a search for lower states in our DFT code, 6 runs (252 to 254 atoms): 68 to 532 s each on 16 vCPUs (AMD EPYC, Intel Xeon).", "r²SCAN+rVV10 single point with a search for lower states in our DFT code, 6 runs (252 to 254 atoms): 108 to 524 s each on 16 vCPUs (AMD EPYC, Intel Xeon).", "r²SCAN displacements of hydrogen in our DFT code, 3 runs (254 atoms): 207 to 704 s each on 16 vCPUs (AMD EPYC, Intel Xeon)."]}